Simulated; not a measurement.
{"formula": "MoGa2", "space_group": "Cmcm", "property": "orbital make-up of the electronic states", "method": {"name": "r²SCAN, with Löwdin's projections of the states", "program": "our DFT code", "known_error": "In our tests on 61 crystals, our DFT code and VASP agreed within 0.05 eV on a centre and 1 point on a share nine times in ten, but another choice of orbitals often changes a share by 10 to 60% of itself, and typically moves a centre by 0.1 eV, or by 0.3 for an early metal's d and 0.7 for a metal's p."}, "notes": ["Our DFT code projects the states on free atoms' orbitals, made orthogonal by Löwdin's method, and our own script averages over energy, so counts and shares are approximate.", "A shell's centre is the mean energy of the middle 80% of its filled states, over all its element's atoms, and its marks are the means around their 10% and 90% points. Its count includes its share of the bonds, so a formally empty shell has one too.", "Energies are from the Fermi level, and states are counted down to −17 eV. A shell may have gaps between its marks, so its centre is a mean and needn't be a level. Weight in a distant band can pull a mark far out, and the centre too.", "Densities of states are of both spins, and are converged to about 5%, except beside narrow peaks and in dips. Those at the Fermi level are averaged over about 0.1 eV, so beside a steep edge they take in its tail.", "The rest of the states lies in shells that aren't named, such as most elements' outer s, or in no orbital, as between the atoms. Most metals' empty p shells aren't projected on, so their neighbours' counts and shares take in part of that weight."], "structure": {"cell": {"a": 3.623, "b": 13.702, "c": 3.647}, "sites": [["Mo", "4c", 0, 0.0998, 0.25], ["Ga", "4c", 0, 0.4345, 0.25], ["Ga", "4c", 0, 0.7481, 0.25]], "relaxed_in": "r²SCAN", "starting_structure": "a calculated one from the Alexandria database"}, "values": {"filled_shells": {"Mo 4d": {"electrons_per_atom": 5.5, "centre_eV": -2.19, "lower_mark_eV": -5.6, "upper_mark_eV": -0.6}, "Ga 4s": {"electrons_per_atom": 1.0, "centre_eV": -6.89, "lower_mark_eV": -10.2, "upper_mark_eV": -3.0}, "Ga 4p": {"electrons_per_atom": 2.0, "centre_eV": -3.85, "lower_mark_eV": -8.7, "upper_mark_eV": -1.4}}, "states_at_the_fermi_level_per_eV_per_atom": 0.28, "mean_states_per_eV_per_atom_in_ranges_from_the_fermi_level": {"−1.5 to 0 eV": 0.52, "−0.3 to 0 eV": 0.3, "0 to 0.3 eV": 0.24, "0 to 1.5 eV": 0.43}, "shares_at_the_fermi_level_percent": {"Mo 4d": 89, "Ga 4p": 9, "the rest": 2}, "states_at_the_fermi_level_per_eV_per_atom_of_its_element": {"Mo 4d": 0.75, "Ga 4s": 0.001, "Ga 4p": 0.039}}, "ground_state": {"method": "r²SCAN", "program": "our DFT code", "energy_above_hull_meV_per_atom": 0, "magnetic_order": "none"}, "notes_on_the_results": {"notes": ["Within 1.5 eV of the Fermi level the density of states, per eV and atom and averaged over about 0.1 eV, is highest (1.08) at +1.30 eV. Within 1.5 eV of the Fermi level it is lowest (0.18) at +0.40 eV."]}, "run_times": {"this_property": ["Our DFT code, r²SCAN single point with density of states (6 atoms, 10×10×10 k-mesh, 6,498-point k-mesh for the density of states): 27 s on 16 vCPUs (AMD EPYC)."]}}